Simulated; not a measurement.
{"formula": "ZrTi2NiIr2Al3", "space_group": "Amm2", "property": "plasma frequency and Fermi velocity", "method": {"name": "r²SCAN", "program": "The DFT code and BoltzTraP2 26.3.1", "known_error": "In our tests on 28 metals, its plasma frequencies missed the measured ones by 13% in the median and were mostly too high, most of all in the magnets Fe and FeSn, at 1.7 and 2.6 times the measured."}, "notes": ["BoltzTraP2 interpolated the bands from 638 irreducible k-points. The sums over the Fermi surface are at 300 K, without spin–orbit coupling. The plasma frequency is Drude's, unscreened. All electrons are taken to have one mean free path λ, which isn't calculated. Correlations that make electrons heavier are left out."], "structure": {"cell": {"a": 3.108, "b": 12.526, "c": 7.128}, "sites": [["Zr", "2a", 0, 0, 0], ["Ti", "4d", 0, 0.1962, 0.4072], ["Ni", "2a", 0, 0, 0.6081], ["Ir", "4e", 0.5, 0.1713, 0.1084], ["Al", "2b", 0.5, 0, 0.3526], ["Al", "4e", 0.5, 0.1331, 0.7301]], "relaxed_in": "r²SCAN", "starting_structure": "a calculated one from the Open Quantum Materials Database"}, "values": {"plasma_frequency_eV": 1.53, "rms_fermi_velocity_1e5_m_per_s": 2.85, "resistivity_times_mean_free_path_1e-16_ohm_m2": 62.2, "lowest_plasma_frequency_eV": 0.75, "highest_plasma_frequency_eV": 2.29, "resistivity_times_mean_free_path_along_best_axis_1e-16_ohm_m2": 28.3, "resistivity_times_mean_free_path_along_worst_axis_1e-16_ohm_m2": 212}, "ground_state": {"method": "r²SCAN", "program": "dft", "energy_above_hull_meV_per_atom": 52, "magnetic_order": "none"}, "notes_on_the_results": {"notes": ["The plasma frequency is 2.29 eV along a, 1.10 along c and 0.75 along b, with a root mean square of 1.53. On their own k-mesh, these sums have 0.17 states per eV and atom at the Fermi level.", "The resistivity times λ is 28.3 × 10⁻¹⁶ Ω m² along a, 122 along c and 212 along b, with a harmonic mean of 62.2."]}, "run_times": {"this_property": ["r²SCAN single point with band energies (9 atoms, 336 k-points, bands at 100 k-points): 27 s on 4 vCPUs (AMD EPYC).", "r²SCAN single point with band energies, 4 runs (9 atoms, 336 k-points): from 13 s (bands at 258 k-points) to 21 s (bands at 320 k-points) on 16 vCPUs (AMD EPYC), summing to 66 s.", "BoltzTraP2, band interpolation and Boltzmann transport, 3 runs (9 atoms): from 3 s (4 bands, 100 irreducible k-points) to 4 s (5 bands, 638 irreducible k-points) on 4 vCPUs (AMD EPYC), summing to 10 s.", "Together these used 20 vCPU-minutes."]}}